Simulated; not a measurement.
{"formula": "Sc2IrPdAl4", "space_group": "Amm2", "property": "relaxed structure and formation energy", "method": {"name": "r²SCAN", "program": "dft", "known_error": "On alloys and other crystals with few anions or none in our tests, it missed measured formation enthalpies by 0.05 eV per atom and volumes by 1.5% on average. Its competing phases and elements may have used any of our builds. Put on one zero, their energies agreed within 0.13 meV per atom in nine of ten, but about one magnetic run in fifty ended in another state."}, "notes": ["A learned potential took the relaxation's first steps, and DFT finished it. No distortion of lower symmetry was looked for, except any that an order of spins or orbitals brings, so the crystal may be unstable against one.", "The values with spin–orbit coupling rest on a further run, with no atom moved. All the others leave it out.", "The hull is built from a list of measured and predicted phases of these elements, in the same method. Most of those were relaxed by a learned potential and then loosely by DFT, which in a few left the potential's cell as it was.", "In our tests the cohesive energies of 22 transition metals missed by 0.4 eV per atom on average, and a compound carries its elements' errors in proportion.", "The states at the Fermi level are averaged over about 0.1 eV.", "A label such as Sc1 counts that element's sites, in the structure's order.", "Our list of phases has no other structure of this formula, so none was compared."], "values": {"formation_energy_eV_per_atom": -0.859, "energy_above_hull_meV_per_atom": 40, "cohesive_energy_eV_per_atom": 5.06, "band_gap_eV": 0.0, "states_at_fermi_level_per_eV_per_atom": 0.53, "unenhanced_sommerfeld_coefficient_mJ_per_K2_per_mol_of_atoms": 1.26, "density_g_per_cm3": 5.98, "volume_Å3_per_atom": 17.22, "magnetic_order": "none", "formation_energy_with_spin_orbit_eV_per_atom": -0.856, "band_gap_with_spin_orbit_eV": 0.0, "states_at_fermi_level_with_spin_orbit_per_eV_per_atom": 0.52, "dimensions_of_bonding": 3, "is_polar": true, "nearest_neighbours_Å": {"Ir–Al": 2.51, "Pd–Al": 2.52, "Sc–Ir": 2.72, "Sc–Pd": 2.72}, "neighbours": {"Sc1": "3 Ir (1 at 2.72 and 2 at 2.96 Å) and 10 Al (4 at 3.01, 2 at 3.07 and 4 at 3.23 Å)", "Sc2": "3 Pd (1 at 2.72 and 2 at 2.96 Å) and 10 Al (4 at 3.02, 2 at 3.09 and 4 at 3.23 Å)", "Ir": "6 Al (2 at 2.51 and 4 at 2.56 Å) and 3 Sc (1 at 2.72 and 2 at 2.96 Å)", "Pd": "6 Al (2 at 2.52 and 4 at 2.57 Å) and 3 Sc (1 at 2.72 and 2 at 2.96 Å)", "Al1": "1 Pd at 2.52 Å, 2 Ir at 2.56 Å, 4 Al (1 at 2.70, 1 at 2.84 and 2 at 3.02 Å) and 5 Sc (2 at 3.02, 1 at 3.07 and 2 at 3.23 Å)", "Al2": "1 Ir at 2.51 Å, 2 Pd at 2.57 Å, 4 Al (1 at 2.74, 1 at 2.84 and 2 at 3.02 Å) and 5 Sc (2 at 3.01, 1 at 3.09 and 2 at 3.23 Å)"}, "shortest_distances_of_other_pairs_Å": {"Sc–Sc": 3.7}, "lowest_mixture_of_other_formulas": [{"formula": "Sc6Pd5Al7", "space_group": "P6_3/mcm", "share_of_atoms": 0.45, "formation_energy_eV_per_atom": -0.864, "structure_is_by_analogy": true}, {"formula": "Sc2Ir3Al9", "space_group": "Cmcm", "share_of_atoms": 0.438, "formation_energy_eV_per_atom": -0.897, "structure_is_by_analogy": true}, {"formula": "Sc6Ir5Al7", "space_group": "P6_3/mcm", "share_of_atoms": 0.113, "formation_energy_eV_per_atom": -1.045, "structure_is_from": "OQMD"}], "energy_above_that_mixture_meV_per_atom": 40}, "structure": {"cell": {"a": 6.87, "b": 4.154, "c": 9.654}, "sites": [["Sc", "2a", 0, 0, 0], ["Sc", "2b", 0.5, 0, 0.1432], ["Ir", "2a", 0, 0, 0.2813], ["Pd", "2b", 0.5, 0, 0.862], ["Al", "4c", 0.1965, 0, 0.7146], ["Al", "4c", 0.3004, 0, 0.4295]], "relaxed_in": "r²SCAN", "before_relaxation": {"source": "a calculated one from the Open Quantum Materials Database", "space_group": "Amm2", "cell": {"a": 6.831, "b": 4.183, "c": 9.709}, "sites": [["Sc", "2a", 0, 0, 0], ["Sc", "2b", 0.5, 0, 0.1458], ["Ir", "2a", 0, 0, 0.281], ["Pd", "2b", 0.5, 0, 0.8643], ["Al", "4c", 0.1973, 0, 0.7128], ["Al", "4c", 0.2998, 0, 0.4327]]}}, "notes_on_the_results": {"notes": ["The formation energy is relative to hcp Sc (ferromagnetic in r²SCAN, unlike the real metal; the moments lower that metal by about 40 meV per Sc atom), fcc Ir, fcc Pd (ferromagnetic in r²SCAN, unlike the real metal; the moments lower that metal by about 10 meV per Pd atom) and fcc Al.", "No lower state came from starting with parallel or opposed spins."]}, "run_times": {"relaxation_and_ground_state": ["The learned potential PET-MAD, first guess at the structure, which DFT may not use (8 atoms): 11 s on 4 vCPUs (AMD EPYC).", "r²SCAN single point, 8 runs (8 atoms): from 5 s (240 k-points, light settings) to 27 s (600 k-points) on 4 vCPUs (AMD EPYC), summing to 1.9 min.", "r²SCAN single point, 4 runs (16 atoms, spin-polarised, light settings): from 11 s (120 k-points) to 16 s (150 k-points) on 16 vCPUs (AMD EPYC), summing to 58 s.", "r²SCAN relaxation, 2 runs (8 atoms): 11 s (288 k-points, 5 steps) and 14 s (600 k-points, 4 steps) on 16 vCPUs (AMD EPYC).", "r²SCAN single point with band energies (8 atoms, 320 k-points, bands at 286 k-points): 10 s on 16 vCPUs (AMD EPYC).", "r²SCAN single point with density of states (8 atoms, 144 k-points, 1,152-point k-mesh for the density of states): 16 s on 4 vCPUs (AMD EPYC).", "r²SCAN+SOC single point with density of states (8 atoms, 144 k-points, 1,152-point k-mesh for the density of states): 24 s on 16 vCPUs (AMD EPYC).", "Together these used 40 vCPU-minutes."]}}